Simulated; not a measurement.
{"material": "amorphous SiO₂/largely crystalline HfO₂ with an oxide layer of 75% Li and 25% Ba", "family": "dipole layers between amorphous silica and largely crystalline hafnia", "design": {"dopant": "Li", "codopant": "Ba", "share": 25}, "added_cations_1e14_per_cm2": {"Ba": 1.81, "Li": 5.44}, "method": "Learned potentials made this structure. NEP89 quenched the two films, and PET-MAD relaxed them, and then, with every mass set to 25 u, melted the middle of the stack at 5000 K, held it at 3200 K for 4.5 ps, cooled it to 1400 K in 9 ps and then to 100 K, and relaxed it. r²SCAN at 500 eV (PAW, Γ point, dipole correction) then relaxed it for up to 12 steps, towards 0.12 eV/Å. Atoms tagged 0 stayed where the potentials put them, and those tagged 2 moved as one body. The undoped stacks' and crystalline oxides' values were calculated beforehand in the DFT code, with the same PAW files. A threshold shift is the vacuum step of a blank, which is the same stack with a layer of HfO₂, less this stack's.", "check_against_measurements": "This method missed its check: for six elements, differences between mean shifts were 0.32 V off, where 0.25 was allowed and predicting no change gives 0.44. That supports a large change's direction, and not its size. The other quantities are unchecked. No measured shift was compared for Ba. No measured shift was compared for Li.", "limits": "There is no silicon channel, gate metal or fixed charge, and the layer was put at the interface by hand. The potentials have no explicit long-range electrostatics. PET-MAD's energies favour large dipoles more than r²SCAN's do, so it probably exaggerates differences between layers. The slab's free faces can set its gap. The melt's height is fixed by an assumed volume for each oxide, which the added thickness mostly repeats.", "note": "This is one small glass. Its step scatters from glass to glass by 0.6 to 1.2 V, depending on the layer, so only the mean of many is a prediction. A state's shares are as the DFT code divides it among the atoms, and another division would give other shares.", "zero_of_the_shifts": "The blank only adds HfO₂ to HfO₂, which should shift nothing, yet its vacuum step lies 0.26 ± 0.05 V from that of the stack with no layer, for an unknown cause. So the zero of these shifts is unsure by about that much, and those from the blank were mostly more negative than the measured ones.", "threshold_shift_of_all_cells_V": {"mean": -1.077, "standard_error": 0.077, "cells": 126, "mean_from_the_stack_with_no_layer": -0.805}, "r2SCAN": {"vacuum_step_hafnia_less_silica_eV": 0.07, "slab_gap_eV": 4.027, "highest_filled_state_shares": {"O": 0.95, "Si": 0.0, "Hf": 0.05, "Li": 0.0, "Ba": 0.0}, "lowest_empty_state_shares": {"O": 0.39, "Si": 0.0, "Hf": 0.61, "Li": 0.0, "Ba": 0.0}, "threshold_shift_V": -1.745, "largest_force_left_eV_per_angstrom": 0.123, "dopants": {"Ba": {"effective_coordination_number": 5.41, "oxygen_bond_angstrom": 2.742, "share_of_its_oxygens_on_Si": 0.67, "share_of_its_oxygens_on_Hf": 0.83}, "Li": {"effective_coordination_number": 3.32, "oxygen_bond_angstrom": 1.946, "share_of_its_oxygens_on_Si": 0.94, "share_of_its_oxygens_on_Hf": 0.38}}, "Si_O_Si_bridges": 37, "oxygens_on_one_Si": 22, "O_O_bonds": 0}, "structure_from_the_learned_potentials": {"cell_angstrom": [10.5, 10.5, 28.0], "elements": "O O O Si O O O Si Si Si O O O O Si O O O O O O O O O O Si Si O O O Si Si O Si O O Si O O O Si Si Si O Si O O Si O O O O O O O O Si O Si O O Si Si O Si O Si Si O Si O O O Hf O O Hf O O Hf O O O Hf O O Hf Hf Hf O O Hf Hf O O O Hf Hf O O O O O O O Hf O Hf Hf Hf O O O O O O O Hf O O Hf O O Hf O Hf O O O Hf Hf O Hf O O O O O O O O Hf Hf O O Li O O Li Li Li Li O Ba Li Ba O", "tags": "1001110110101101100000101001101011100010000010100111001000101100001101112212211111121222211122112122221221111212122211112211211111112121122221211111111111111", "positions_angstrom": [[7.817, 9.698, 12.093], [8.244, 7.063, 5.12], [1.873, 1.411, 6.939], [1.818, 4.514, 16.665], [9.637, 2.856, 13.281], [2.376, 6.185, 10.084], [1.326, 9.439, 7.208], [6.625, 5.991, 10.774], [9.866, 2.718, 9.659], [7.905, 9.722, 8.415], [3.53, 8.482, 16.519], [9.821, 8.393, 6.398], [7.029, 7.493, 11.19], [5.808, 0.878, 17.048], [4.308, 3.884, 6.328], [1.727, 2.489, 13.146], [6.034, 3.011, 9.615], [9.495, 9.501, 8.745], [7.973, 9.884, 5.204], [5.726, 4.216, 5.605], [7.394, 2.097, 5.472], [3.8, 10.243, 7.433], [0.508, 5.028, 12.715], [7.485, 3.846, 7.521], [7.352, 5.762, 9.342], [7.238, 3.66, 5.908], [0.405, 1.994, 6.688], [0.504, 2.879, 10.879], [7.108, 4.989, 11.974], [1.698, 5.361, 7.675], [3.564, 5.411, 10.932], [2.68, 9.256, 8.056], [3.588, 3.834, 10.477], [3.42, 9.656, 11.184], [8.633, 1.881, 10.233], [7.784, 0.582, 7.534], [1.443, 4.853, 6.144], [3.001, 4.612, 5.634], [0.535, 1.339, 15.914], [8.394, 4.509, 5.13], [8.338, 4.94, 8.379], [3.43, 1.327, 7.328], [1.965, 6.646, 8.614], [0.536, 7.417, 8.671], [6.661, 9.054, 11.116], [4.382, 4.26, 7.932], [9.422, 4.254, 9.349], [0.031, 8.687, 7.8], [7.431, 8.528, 7.376], [2.766, 9.628, 9.652], [5.063, 9.264, 11.372], [2.454, 8.592, 11.964], [0.649, 3.451, 6.051], [0.347, 5.81, 5.341], [6.939, 9.76, 9.669], [4.195, 2.248, 6.241], [9.213, 5.822, 5.656], [9.158, 5.789, 7.283], [6.335, 4.015, 13.153], [9.852, 1.128, 5.808], [3.079, 5.748, 12.39], [2.207, 8.643, 15.544], [8.248, 0.815, 5.98], [3.086, 7.684, 7.995], [8.273, 8.459, 5.961], [10.147, 2.132, 8.084], [9.005, 9.084, 13.22], [4.55, 3.273, 9.236], [3.798, 1.894, 8.8], [0.505, 3.397, 12.544], [2.168, 7.369, 14.485], [5.027, 5.973, 10.542], [9.153, 1.065, 20.605], [5.23, 9.901, 21.305], [5.124, 4.029, 16.624], [3.956, 2.759, 22.503], [5.429, 6.222, 20.993], [10.323, 9.872, 18.521], [1.608, 7.326, 19.022], [4.044, 4.391, 18.427], [2.93, 5.759, 16.808], [7.683, 4.793, 17.726], [5.878, 6.703, 16.105], [2.849, 7.784, 22.249], [8.537, 2.609, 16.562], [1.061, 4.435, 20.81], [5.323, 2.689, 20.963], [7.783, 1.022, 22.141], [0.391, 6.431, 20.793], [2.507, 10.066, 18.628], [0.856, 8.448, 16.444], [9.325, 1.66, 14.857], [2.609, 4.438, 22.112], [3.41, 9.739, 22.698], [8.961, 3.825, 20.261], [9.502, 7.988, 20.108], [10.49, 2.633, 21.07], [4.339, 0.762, 18.379], [6.028, 8.17, 21.794], [6.878, 6.009, 22.49], [3.815, 4.342, 20.467], [6.343, 4.407, 20.586], [6.138, 2.624, 12.438], [8.743, 9.543, 22.103], [1.154, 8.38, 21.34], [1.509, 6.951, 12.678], [4.618, 1.775, 14.716], [6.915, 6.524, 17.943], [6.509, 2.4, 15.936], [8.004, 7.644, 21.664], [7.15, 6.958, 19.929], [9.152, 2.692, 22.622], [5.023, 9.464, 19.052], [1.478, 2.768, 22.675], [1.579, 6.193, 22.554], [1.133, 0.776, 21.134], [9.762, 0.018, 13.528], [10.279, 7.792, 18.031], [8.13, 8.373, 14.339], [0.216, 4.704, 16.563], [10.24, 9.872, 20.541], [3.882, 7.812, 20.591], [0.172, 2.334, 18.816], [2.697, 1.744, 14.958], [6.166, 0.079, 22.88], [4.492, 5.468, 15.451], [7.216, 3.89, 14.521], [2.489, 3.759, 15.394], [8.457, 7.558, 17.232], [3.351, 8.212, 18.568], [9.457, 4.016, 18.206], [10.178, 8.011, 12.744], [7.915, 4.335, 21.988], [2.929, 1.392, 17.003], [6.446, 0.96, 20.576], [4.879, 6.273, 18.756], [7.448, 1.025, 14.796], [6.676, 2.774, 22.471], [9.308, 6.068, 22.0], [3.832, 0.962, 20.627], [4.034, 6.05, 22.512], [1.052, 0.882, 17.786], [2.708, 1.158, 22.273], [4.924, 2.641, 18.897], [5.057, 4.874, 13.668], [1.46, 10.152, 13.023], [2.204, 3.797, 18.083], [10.082, 5.837, 18.875], [7.316, 2.084, 8.741], [4.812, 1.475, 12.791], [8.706, 0.991, 11.92], [7.153, 2.895, 10.98], [3.278, 0.588, 11.866], [8.901, 5.918, 14.684], [2.53, 2.187, 11.288], [5.997, 9.387, 15.347], [2.342, 10.076, 14.752]]}, "structure_after_r2SCAN": {"cell_angstrom": [10.5, 10.5, 28.0], "elements": "O O O Si O O O Si Si Si O O O O Si O O O O O O O O O O Si Si O O O Si Si O Si O O Si O O O Si Si Si O Si O O Si O O O O O O O O Si O Si O O Si Si O Si O Si Si O Si O O O Hf O O Hf O O Hf O O O Hf O O Hf Hf Hf O O Hf Hf O O O Hf Hf O O O O O O O Hf O Hf Hf Hf O O O O O O O Hf O O Hf O O Hf O Hf O O O Hf Hf O Hf O O O O O O O O Hf Hf O O Li O O Li Li Li Li O Ba Li Ba O", "tags": "1001110110101101100000101001101011100010000010100111001000101100001101112212211111121222211122112122221221111212122211112211211111112121122221211111111111111", "positions_angstrom": [[7.515, 9.726, 12.025], [8.244, 7.063, 5.12], [1.873, 1.411, 6.939], [1.395, 4.463, 16.234], [9.48, 3.007, 13.024], [2.338, 6.198, 10.128], [1.326, 9.439, 7.208], [6.569, 5.948, 10.711], [9.779, 2.658, 9.596], [7.905, 9.722, 8.415], [3.077, 8.491, 16.174], [9.821, 8.393, 6.398], [6.94, 7.448, 11.166], [5.423, 0.769, 16.828], [4.308, 3.884, 6.328], [1.569, 2.449, 12.869], [5.988, 3.107, 9.64], [9.495, 9.501, 8.745], [7.973, 9.884, 5.204], [5.726, 4.216, 5.605], [7.394, 2.097, 5.472], [3.8, 10.243, 7.433], [0.456, 5.049, 12.342], [7.485, 3.846, 7.521], [7.321, 5.795, 9.282], [7.238, 3.66, 5.908], [0.405, 1.994, 6.688], [0.465, 2.814, 10.702], [7.084, 4.884, 11.852], [1.698, 5.361, 7.675], [3.526, 5.409, 11.024], [2.68, 9.256, 8.056], [3.503, 3.849, 10.49], [3.317, 9.685, 11.119], [8.525, 1.83, 10.111], [7.784, 0.582, 7.534], [1.443, 4.853, 6.144], [3.001, 4.612, 5.634], [0.105, 1.412, 15.573], [8.394, 4.509, 5.13], [8.338, 4.94, 8.379], [3.43, 1.327, 7.328], [1.965, 6.646, 8.614], [0.536, 7.417, 8.671], [6.489, 8.988, 11.015], [4.382, 4.26, 7.932], [9.341, 4.226, 9.388], [0.031, 8.687, 7.8], [7.431, 8.528, 7.376], [2.636, 9.697, 9.604], [4.893, 9.123, 11.186], [2.317, 8.636, 11.838], [0.649, 3.451, 6.051], [0.347, 5.81, 5.341], [6.856, 9.714, 9.597], [4.195, 2.248, 6.241], [9.213, 5.822, 5.656], [9.158, 5.789, 7.283], [6.391, 3.748, 12.965], [9.852, 1.128, 5.808], [3.082, 5.871, 12.492], [1.749, 8.644, 15.235], [8.248, 0.815, 5.98], [3.086, 7.684, 7.995], [8.273, 8.459, 5.961], [10.147, 2.132, 8.084], [8.791, 9.175, 13.038], [4.495, 3.301, 9.259], [3.798, 1.894, 8.8], [0.378, 3.402, 12.308], [1.656, 7.352, 14.206], [4.97, 5.928, 10.519], [8.617, 1.039, 20.195], [4.694, 9.876, 20.896], [4.678, 3.956, 16.208], [3.42, 2.733, 22.094], [4.893, 6.196, 20.583], [9.815, 9.881, 18.119], [1.055, 7.32, 18.617], [3.567, 4.361, 17.995], [2.515, 5.698, 16.367], [7.185, 4.72, 17.328], [5.338, 6.524, 15.615], [2.313, 7.759, 21.84], [8.142, 2.504, 16.47], [0.525, 4.409, 20.4], [4.787, 2.663, 20.553], [7.247, 0.996, 21.731], [-0.145, 6.405, 20.383], [2.006, 10.035, 18.253], [0.368, 8.461, 16.089], [8.883, 1.857, 14.622], [2.073, 4.412, 21.703], [2.874, 9.714, 22.288], [8.435, 3.808, 19.846], [8.966, 7.969, 19.689], [9.954, 2.607, 20.66], [3.846, 0.703, 18.049], [5.492, 8.145, 21.385], [6.342, 5.984, 22.081], [3.279, 4.316, 20.058], [5.807, 4.382, 20.176], [6.468, 2.342, 12.227], [8.207, 9.517, 21.694], [0.618, 8.354, 20.93], [1.271, 7.01, 12.355], [4.37, 1.719, 14.464], [6.371, 6.418, 17.525], [6.082, 2.313, 15.831], [7.468, 7.618, 21.255], [6.627, 6.9, 19.509], [8.616, 2.666, 22.213], [4.515, 9.403, 18.686], [0.942, 2.742, 22.265], [1.043, 6.168, 22.144], [0.597, 0.75, 20.725], [9.437, 0.145, 13.337], [9.719, 7.802, 17.642], [8.035, 8.328, 14.139], [-0.211, 4.613, 16.096], [9.704, 9.846, 20.132], [3.346, 7.786, 20.182], [-0.267, 2.316, 18.484], [2.432, 1.645, 14.616], [5.63, 0.053, 22.471], [3.997, 5.277, 14.871], [7.238, 3.688, 14.347], [2.15, 3.712, 14.993], [7.846, 7.599, 16.879], [2.818, 8.164, 18.189], [8.979, 3.96, 17.841], [10.016, 8.217, 12.416], [7.379, 4.31, 21.578], [2.508, 1.344, 16.64], [5.91, 0.935, 20.167], [4.364, 6.248, 18.344], [7.11, 0.974, 14.67], [6.14, 2.749, 22.061], [8.772, 6.042, 21.591], [3.296, 0.937, 20.217], [3.498, 6.024, 22.102], [0.579, 0.877, 17.412], [2.172, 1.132, 21.864], [4.436, 2.612, 18.485], [4.96, 4.371, 13.333], [0.809, 10.084, 12.844], [1.737, 3.743, 17.653], [9.561, 5.834, 18.412], [7.147, 2.008, 8.768], [4.863, 1.424, 12.65], [7.998, 1.114, 11.862], [7.327, 3.122, 10.802], [3.341, 0.633, 11.756], [8.752, 5.89, 14.292], [2.418, 2.127, 11.164], [5.906, 9.215, 15.292], [1.881, 10.064, 14.427]]}, "run_times": ["melt and quench of 2 cells with the learned potential PET-MAD, 64 runs (157 atoms): 1,957 to 4,808 s each on 4 vCPUs (AMD EPYC, Intel Xeon).", "r²SCAN relaxation, 126 runs (157 atoms): 85 to 944 s each on 16 vCPUs (AMD EPYC, Intel Xeon).", "HSE06 single point, 4 runs (157 atoms): 383 to 562 s each on 16 vCPUs (AMD EPYC)."]}